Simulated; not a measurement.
{"formula": "CuGaSe2", "space_group": "I-42d", "property": "relaxed structure and ground state", "method": {"name": "RPBE", "program": "dft", "in_general": "The crystal is relaxed with density functional theory in a plane-wave PAW code, using RPBE, a GGA functional, with spin. DFT starts from a learned potential's guess (PET-MAD or PET-OMat) where that lies near the starting structure, and from the starting structure too where the guess goes far. A few collinear magnetic orders are tried wherever a moment survives, and the relaxation keeps the starting symmetry unless such an order lowers it. All this is at 0 K, for perfectly ordered crystals, without zero-point energy, spin–orbit coupling, a Hubbard U or long-range dispersion forces."}, "structure": {"cell": {"a": 5.746, "c": 11.392}, "sites": [["Cu", "4a", 0, 0, 0], ["Ga", "4b", 0, 0, 0.5], ["Se", "8d", 0.2455, 0.25, 0.125]], "relaxed_in": "RPBE", "starting_structure": "a measured one from the Crystallography Open Database", "before_relaxation": {"space_group": "I-42d", "cell": {"a": 5.619, "c": 11.026}, "sites": [["Cu", "4a", 0, 0, 0], ["Ga", "4b", 0, 0, 0.5], ["Se", "8d", 0.2506, 0.25, 0.125]]}}, "values": {"volume_Å3_per_atom": 23.51, "density_g_per_cm3": 5.14, "formation_energy_eV_per_atom": -0.442, "band_gap_eV": 0.0, "magnetic_order": "none"}, "measured": ["Measured at 293 K: a = 5.619 Å and c = 11.026 Å (Souilah et al., Journal of Solid State Chemistry, 2010; COD 1563485). The relaxed volume is 8.0% larger. In the measured cell, the relaxed fractional coordinates put every atom within 0.03 Å of its measured place."], "notes_on_the_results": {"notes": ["Relaxed CuGaSe₂: space group I-42d, 8 atoms in the primitive cell, 23.51 Å³ per atom, 5.14 g/cm³", "Neighbours: Cu has 4 Se at 2.47 Å [CuSe₄ tetrahedron]. Ga has 4 Se at 2.50 Å [GaSe₄ tetrahedron]. Se has 2 Cu at 2.47 Å and 2 Ga at 2.50 Å.", "Formation energy: −0.442 eV per atom, from fcc Cu (space group Fm-3m), α-Ga (space group Cmce) and trigonal Se (space group P3_121).", "Magnetism: no moments. No lower state came from starting with parallel spins.", "Band gap (RPBE): none, or under 0.05 eV, as the valence and conduction bands touch or nearly do. They are at most 0.01 eV apart, and the search goes no further. The density of states at the Fermi level, averaged over about 0.1 eV, is under 0.02 per eV per atom."]}, "run_times": {"this_calculation": ["RPBE single point, 5 runs (8 atoms): from 6 s (200 k-points, light settings) to 30 s (200 k-points, spin-polarised, light settings) on 4 vCPUs (Intel Xeon), summing to 80 s.", "RPBE relaxation, 2 runs (8 atoms): 19 s (200 k-points, 2 steps) and 28 s (5×5×5 k-mesh, 5 steps) on 4 vCPUs (Intel Xeon).", "RPBE single point with band energies, 3 runs (8 atoms, 245 k-points): from 10 s (bands at 10 k-points) to 27 s (bands at 105 k-points) on 4 vCPUs (Intel Xeon), summing to 49 s.", "RPBE single point with band energies (8 atoms, 245 k-points, bands at 336 k-points): 17 s on 16 vCPUs (AMD EPYC).", "Together these used 16 vCPU-minutes."]}}